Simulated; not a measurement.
{"formula": "Na2MnHfS4", "space_group": "P2/m", "property": "effective masses", "method": {"name": "r²SCAN without spin–orbit coupling or phonons, as the bare bands' conductivity masses, averaged over each edge's carriers at 300 K", "program": "The DFT code and BoltzTraP2 26.3.1", "known_error": "We have no test on magnets, whose masses depend strongly on the functional."}, "notes": ["A carrier's mass is the harmonic mean over directions.", "The distance to the next band is the least at one k-point, among the states within 0.1 eV of the edge.", "The moments are held in their order, which a real crystal may have lost at 300 K. Another order, even of nearly the same energy, can halve or double a heavy mass.", "The remaining notes are on the crystal's structure and ground state.", "r²SCAN can choose the wrong magnetic order, or give one to a crystal that really has none."], "caution": "Some of these results are doubtful; see the notes after them.", "structure": {"cell": {"a": 6.501, "b": 3.737, "c": 6.904, "beta": 108.4}, "sites": [["Na", "1a", 0, 0, 0], ["Na", "1e", 0.5, 0.5, 0], ["Mn", "1f", 0, 0.5, 0.5], ["Hf", "1g", 0.5, 0, 0.5], ["S", "2m", 0.2439, 0, 0.7122], ["S", "2n", 0.2688, 0.5, 0.2798]], "relaxed_in": "r²SCAN", "starting_structure": "a calculated one from the Alexandria database"}, "values": {"electron_mass_mₑ": 0.61, "electron_masses_by_direction_mₑ": {"along b": 0.27, "along [101]": 0.93, "at 3° from [10−1]": 24}, "electron_density_of_states_mass_mₑ": 1.4, "effective_density_of_conduction_states_at_300_K_per_cm3": 4.2e+19, "distance_to_the_next_conduction_band_of_its_spin_eV": 0.56, "hole_mass_mₑ": 1.6, "hole_masses_by_direction_mₑ": {"along b": 0.77, "at 6° from [101]": 2.2, "at 2° from [10−1]": 8.4}, "hole_density_of_states_mass_mₑ": 2.8, "effective_density_of_valence_states_at_300_K_per_cm3": 1.2e+20, "distance_to_the_next_valence_band_of_its_spin_eV": 0.48}, "ground_state": {"method": "r²SCAN", "program": "dft", "energy_above_hull_meV_per_atom": 26, "magnetic_order": "antiferromagnetic"}, "notes_on_the_results": {"notes": ["The gap of these bands, 0.72 eV, is well under HSE06's, 1.52, so a light band's mass is probably too light.", "The magnetic cell is twice as large as the crystal's primitive cell. That folds the bands, so the next band can be the same one, brought from another wavevector.", "The remaining notes are on the crystal's structure and ground state.", "Without a U, the gap in r²SCAN of a compound with moments on an open d shell can be several times too narrow."]}, "run_times": {"this_property": ["r²SCAN single point with band energies, 7 runs (16 atoms, 126 k-points, spin-polarised): from 14 s (bands at 1 k-point) to 2.0 min (bands at 320 k-points) on 16 vCPUs, summing to 5.7 min.", "BoltzTraP2, band interpolation and Boltzmann transport (16 atoms, 6 bands, 619 irreducible k-points): 23 s on 4 vCPUs (Intel Xeon).", "Together these used 93 vCPU-minutes."]}}